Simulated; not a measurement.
{"formula": "NbV2Ga", "space_group": "P4/mmm", "property": "optical response and colour of a metal", "method": {"name": "r²SCAN", "program": "dft", "known_error": "In our tests on 21 metals, its reflectance near 633 nm missed the measured one by 4 percentage points in the median, but by 19 to 28 in copper, TiN and AuAl₂, and in an earlier test by 38 in VN."}, "notes": ["The spectrum is that of independent particles, without local fields or spin–orbit coupling. The free electrons' damping isn't calculated, but taken as 0.1 eV. The transitions between bands are smeared by 0.1 eV, and their lifetimes, which would smooth peaks and dips, are left out.", "A reflectance is a flat surface's at normal incidence, and the colour is that of its mirror reflection in daylight. They and ε are means over polarisations. The film is free-standing and has that mean ε, and the sunlight is AM1.5G. The sphere is far smaller than the wavelength, and a value for a range is a mean over photon energy. The dip is the lowest clear local minimum from 390 to 750 nm, and its place is only rough.", "These are the figures of the magnetic order that is given, and can change much with that order. The plasma energy and colour can be far off if the moments are false.", "The lowest plasmon is taken as the first energy at which ε₁ rises through zero with an ε₂ under 2, or under 5 if that zero is sharp. The strongest peak of energy loss can lie far higher. Over 8 eV ε₁ often grazes zero, so the plasmon can be many eV wide, and another zero could have counted. Its energy hasn't been tested against measurement.", "The remaining notes are on the crystal's structure and ground state.", "r²SCAN can give a metal moments that are too large, or that the real one lacks, and can choose the wrong order.", "r²SCAN's large moments on V made several metals' volumes over 5% too large in our tests."], "structure": {"cell": {"a": 3.22, "c": 5.905}, "sites": [["Nb", "1a", 0, 0, 0], ["V", "2h", 0.5, 0.5, 0.2507], ["Ga", "1b", 0, 0, 0.5]], "relaxed_in": "r²SCAN", "starting_structure": "a calculated one from the Alexandria database"}, "values": {"unscreened_plasma_energy_of_free_electrons_eV": 2.98, "least_unscreened_plasma_energy_over_polarisations_eV": 1.97, "polarisation_of_plasmon_and_onset": "across c", "lowest_plasmon_eV": 19.24, "interband_onset_eV": null, "reflectance_percent": {"450 nm": 51, "550 nm": 59, "633 nm": 57, "650 nm": 57}, "permittivity_at_633_nm": {"ε1": 7.1, "ε2": 30}, "dip_in_reflectance": {"wavelength_nm": 480, "reflectance_percent": 49}, "interband_ε2": {"0.5 eV": 32, "0.75 eV": 27, "1 eV": 37, "1.25 eV": 37, "1.5 eV": 40, "2 eV": 29, "3 eV": 21, "5 eV": 14}, "colour_CIELAB": {"L*": 80, "a*": -1, "b*": 7, "C*": 7}, "sunlight_absorbed_by_an_opaque_piece_percent": 43, "daylight_through_a_10_nm_film_percent": 16, "width_of_hyperbolic_range_eV": 0.0, "absorption_of_a_small_sphere_in_water_um2_per_um3": {"400 to 700 nm": 11, "700 to 1350 nm": 3.2}, "mean_interband_ε2_from_800_to_2500_nm": 34}, "ground_state": {"method": "r²SCAN", "program": "dft", "energy_above_hull_meV_per_atom": 85, "magnetic_order": "antiferromagnetic"}, "notes_on_the_results": {"notes": ["The free electrons' plasma energy is 2.98 eV (3.4 across c and 2.0 along c). The plasmon is given for light polarised across c, where the crystal conducts best. That polarisation's ε₁ first rises through zero at 0.56 eV, but with an ε₂ of 32 that is too damped to count as a plasmon. The lowest zero that is sharp, or has little loss, is the plasmon at 19.24 eV.", "Up to 8 eV, the mean ε₂ of the transitions between bands has a local peak of 40 at 1.1 eV. For light polarised across c, the ε₂ of the transitions between bands is already over 1 at 0.3 eV, the lowest energy that is looked at, so no onset is given. A clear window, in which it stays under 1 just above the plasmon, is looked for only where the plasmon lies under 5 eV.", "The absorption of a small sphere of it in water has no strong, clear peak between 0.5 and 5 eV, but rises to 39 μm² per μm³ by 5 eV. The sphere's plasmon needs ε₁ near −3.5 and a small ε₂.", "From 0.3 eV, the lowest energy that is looked at, to 0.56 eV, ε₁ is negative for one polarisation and positive for another, and that is the widest of several such stretches. But to count as hyperbolic it has to be larger in size than ε₂ in both, and no such range is 0.05 eV wide. Within that stretch it comes nearest at 0.36 eV, where ε is −47 + 66i across c and 26 + 53i along c."]}, "run_times": {"this_property": ["r²SCAN single point with independent-particle optics (8 atoms, 720 k-points, 180-point k-mesh for the optics, 121 bands, k·p interpolation between the k-points, spin-polarised): 2.7 min on 4 vCPUs (Intel Xeon)."]}}